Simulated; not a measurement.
{"formula": "AcZnSnH", "space_group": "P3m1", "property": "spin–orbit splittings at the band edges", "method": {"name": "r²SCAN with spin–orbit coupling", "program": "dft", "known_error": "In our tests on 11 semiconductors with no atom heavier than tellurium, r²SCAN's split-off energies were typically 5% under the measured ones (in Carrier and Wei, arXiv:cond-mat/0403409), while its gaps are usually too narrow, and its spin splittings have had only one test against measurement (Sakano et al., arXiv:1205.3005)."}, "notes": ["The bands, and so the gap, were made self-consistent with spin–orbit coupling, with no atom moved.", "Coordinates of k are in the reciprocal axes of the conventional cell.", "The remaining notes are on the crystal's structure and ground state.", "With spin–orbit coupling a gap in r²SCAN is usually too narrow, so it needn't be nearer the real one than the gap without."], "structure": {"cell": {"a": 4.542, "c": 4.818}, "sites": [["Ac", "1a", 0, 0, 0], ["Zn", "1b", "1/3", "2/3", 0.4408], ["Sn", "1c", "2/3", "1/3", 0.5287], ["H", "1b", "1/3", "2/3", 0.0687]], "relaxed_in": "r²SCAN", "starting_structure": "a calculated one from the Alexandria database"}, "values": {"r²SCAN_gap_without_the_coupling_eV": 0.55, "r²SCAN_gap_with_the_coupling_eV": 0.4, "valence_top_at": "near k = (0, 0, 0.49)", "conduction_bottom_at": "near k = (0.01, 0, 0)", "valence_spin_splitting_meV": 5, "valence_spin_splitting_coefficient_α_eV_Å": 0.27, "conduction_spin_splitting_meV": 7, "conduction_spin_splitting_coefficient_α_eV_Å": 0.43}, "ground_state": {"method": "r²SCAN", "program": "dft", "energy_above_hull_meV_per_atom": 0, "magnetic_order": "none"}, "notes_on_the_results": {"notes": ["Without the coupling, neither edge is a threefold level that lies clear of the other bands, so no split-off energy is given.", "Spins at the valence edge: the band's two branches lie 5.4 meV apart. The edge lies 0.010 Å⁻¹ from A, where time reversal makes them meet, and 1.2 meV higher than the band there. Near A they part by 2αk, with a linear coefficient α of 0.27 eV Å along [0 0 1] and next to nothing across it. The two branches carry next to no spin.", "Spins at the conduction edge: the band's two branches lie 7.2 meV apart. The edge lies 0.008 Å⁻¹ from Γ, where time reversal makes them meet, and 1.7 meV lower than the band there. Near Γ they part by 2αk, with a linear coefficient α of 0.43 eV Å across [0 0 1] and next to nothing along it. The spins circle round the point at right angles to k, in Rashba's pattern. Their component along any one axis makes up at most 50% of their squared length, with each direction of k weighted by its splitting squared. Rashba's pattern makes up 100% of the spins' squared length, with the same weights.", "The remaining notes are on the crystal's structure and ground state.", "At its size, the gap in r²SCAN is typically 20 to 40% too narrow, by our tests, and can be under half the real one."]}, "run_times": {"this_property": ["r²SCAN+SOC single point with band energies (4 atoms, 180 k-points, with a search for the band edges over many further k-points): 30 s on 16 vCPUs (AMD EPYC)."]}}